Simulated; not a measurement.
{"formula": "CoNi2", "space_group": "P2_1/m", "property": "magnetocrystalline anisotropy and orbital moments", "method": {"name": "r²SCAN with spin–orbit coupling, in the projected form, by second variation, summed by tetrahedra, without the spins' canting", "program": "dft", "known_error": "On 20 ferromagnetic metals in our tests, given their measured structures and orders, it had the measured easy direction for 16 and the anisotropy constant within a factor of two for 10, but another order can reverse its sign. r²SCAN has no unique form for spins that can tilt. On 60 random magnets with small cells, in the DFT code but with smearing, older PAW data and coarser k-meshes, the spin–orbit part in its multicollinear form, which we trust less, differed from the projected form's by a median of 21%, and had the other sign for 6."}, "notes": ["The anisotropy field is 2K/M, the magnetic hardness is √(K/μ₀M²), and the bound on the energy product is for a coercivity as large as that field.", "The anisotropy is for 0 K, and includes the dipolar energy. We haven't tested the orbital moments against measurements.", "An element's sites are numbered as they come in the structure.", "The remaining notes are on the crystal's structure and ground state.", "r²SCAN puts the magnetic metals Cr, Fe and Co too low in energy beside many of their compounds, so one that has been made can seem unstable, most of all where that element is among its competing phases.", "r²SCAN can give a metal moments that are too large, or that the real one lacks, and can choose the wrong order."], "values": {"anisotropy_constant_MJ_per_m3": 0.46, "anisotropy_energy_meV_per_magnetic_atom": 0.03, "easy_axis": "[1 0 0.06]", "hard_axis": "b", "direction_is_clear_of_the_k_point_error": true, "anisotropy_field_T": 0.95, "magnetic_hardness_parameter": 0.63, "bound_on_the_energy_product_kJ_per_m3": 293, "spin_magnetisation_T": 1.21, "orbital_moments_μB": {"spins along [1 0 0.06]": {"Co": 0.085, "Ni1": 0.051, "Ni2": 0.048}, "spins along [−0.11 0 1]": {"Co": 0.085, "Ni1": 0.048, "Ni2": 0.049}}}, "structure": {"cell": {"a": 4.291, "b": 2.445, "c": 6.041, "beta": 90.3}, "sites": [["Co", "2e", 0.0864, 0.25, 0.3331], ["Ni", "2e", 0.4148, 0.25, 0.665], ["Ni", "2e", 0.7504, 0.25, 0.0013]], "relaxed_in": "r²SCAN", "starting_structure": "a calculated one from the Alexandria database"}, "ground_state": {"method": "r²SCAN", "program": "dft", "energy_above_hull_meV_per_atom": 26, "magnetic_order": "ferromagnetic"}, "notes_on_the_results": {"notes": ["Spin–orbit coupling is added to the collinear state by second variation. In r²SCAN the spin moments within atomic spheres are Co 1.99, Ni1 0.78, Ni2 0.80 μB. The magnetic atoms are taken to be those of Co, Ni1 and Ni2.", "The easiest direction is [1 0 0.06]. Spins along [−0.11 0 1] cost 0.0302 meV per magnetic atom more, and along b, the hardest, 0.0806. The barrier between the first two is K = 0.46 MJ/m³, to within about 0.04 from the k-points and how they are summed.", "In meV per magnetic atom, the energy along [−0.11 0 1] less that along [1 0 0.06] is made of +0.0298 from spin–orbit coupling in second variation with smearing, +0.0026 from removing the smearing and −0.0022 from the dipolar fields between the atoms (without a sample's shape). Half the change in each element's spin–orbit energy is Co +0.0102, Ni +0.0197. That splits what two elements cause together equally between them, and would add up to the first part if second order were exact.", "Orbital moments are means over a site's atoms, projected on orthogonalised (Löwdin) atomic orbitals, in second variation, and positive where parallel to the atom's spin.", "The dipolar part is summed over the spin density of the run without spin–orbit coupling. It leaves out each atom's field on itself, taking an atom to be all the points that lie nearest to it. With touching spheres as the atoms, it would be −0.0021 meV per magnetic atom, in place of −0.0022.", "In its projected form, r²SCAN sees the spin density only along the direction that is being tested, so a tilt of the spins away from that direction has no exchange field. Symmetry lets the spins cant when they lie along some of these directions. The projected form leaves out the energy of that canting, which can exceed the whole anisotropy, and reverse its sign.", "The finest k-mesh has 4,608 points. The directions' energies are summed on it by tetrahedra, which have no smearing but converge more slowly with the k-mesh. The density, the spin and orbital moments and the elements' shares have a Gaussian smearing of 0.1 eV. The PAW data and the cutoff, of 561 eV, are the defaults of the DFT code.", "The remaining notes are on the crystal's structure and ground state.", "Another structure of this formula, one from Alexandria in space group Immm, lies 21 meV per atom below the crystal."]}, "run_times": {"this_property": ["r²SCAN single point (6 atoms, 576 k-points, spin-polarised): 23 s on 4 vCPUs (Intel Xeon).", "NumPy and SciPy, dipolar sum over the spin density: 2 s on 4 vCPUs (Intel Xeon).", "r²SCAN single point with force-theorem magnetic anisotropy, continued from the converged state (6 atoms, 576 k-points, 4,608-point k-mesh for the non-self-consistent bands, spin-polarised): 3.9 min on 4 vCPUs (Intel Xeon).", "Together these used 17 vCPU-minutes."]}}